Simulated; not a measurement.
{"formula": "Sr2ScWO6", "space_group": "R-3", "property": "surface energy and band edges", "of": {"face": "(1 0 -1 1)", "terminations": ["Sc, with O at 0.95 Å beneath it as cut", "O, with SrO at 0.23 Å beneath it as cut"]}, "method": {"name": "r²SCAN+U (U = 3 eV on W) on a slab", "program": "dft"}, "notes": ["Those differ slightly, which adds to the error of any difference between the runs, and can by itself fail a check.", "The cut breaks 14.4 Sr–O (2.56 to 2.82 Å) and 10.8 Sc–O (2.09 Å) bonds per nm², besides 7.2 Sr–O (3.18 Å) contacts, for the two new faces together.", "The slab's two sides differ, so its energy and stress are their means, and any pair of numbers is in the order of the terminations.", "With a U, the d or f electrons at a face may have several states, and no other was sought.", "The slab is bare and stoichiometric. A learned potential (PET-OMat) chose its cut.", "The values leave out spin–orbit coupling.", "The remaining notes are on the crystal's structure and ground state.", "The gap in r²SCAN+U may be too narrow, but a U on Mo or W can also open a gap in a crystal that is really a metal.", "The magnetic orders were compared without spin–orbit coupling, which is strong on W, and can change which is lowest.", "r²SCAN+U can choose the wrong magnetic order, or give one to a crystal that really has none.", "A U can give moments to a compound with one d electron that really has none, as it does the metal SrVO₃, and VO₂, whose ions really pair.", "With a U, an order of the d orbitals can distort a crystal far more than it really does."], "caution": "Some of these results are doubtful; see the notes after them.", "values": {"mean_surface_energy_J_per_m2": null, "ionisation_energy_eV": null, "electron_affinity_eV": null}, "structure": {"cell": {"a": 5.735, "c": 13.625}, "sites": [["Sr", "6c", 0, 0, 0.251], ["Sc", "3a", 0, 0, 0], ["W", "3b", 0, 0, 0.5], ["O", "18f", 0.0079, 0.4502, 0.2467]], "relaxed_in": "r²SCAN+U (U = 3 eV on W)", "starting_structure": "a calculated one, made by putting other elements into a structure from the Materials Project or the Crystallography Open Database and relaxing it with the learned potential PET-OMat", "slab": {"atoms": 60, "thickness_A": 28.0, "surface_cell": {"a": 5.62, "b": 5.62, "gamma": 61.4}}}, "ground_state": {"method": "r²SCAN+U", "program": "dft", "energy_above_hull_meV_per_atom": 0, "magnetic_order": "antiferromagnetic"}, "notes_on_the_results": {"notes": ["As cut, the slab has an electric field inside, from a polar cut or from charge that passes between its sides, and it wasn't relaxed. Another termination of this face needn't have one. Such a field tilts a slab's levels, and makes its energy depend on its thickness. So its figures are unreliable, and none is given as a value.", "The remaining notes are on the crystal's structure and ground state.", "The crystal's relaxation began in space group I4/m with 10 atoms in the primitive cell, and didn't keep that symmetry.", "The lowest calculated mixture of competing phases rests on the fitted energy of W, with which that metal's compounds are usually off by 0.1 eV for each of its atoms, and seldom by over 0.3. Alloys and other metal-rich compounds of W are left out in r²SCAN+U, and one of them might lower the mixture."], "on_the_method": {"known_error": "None applies, since it gives no value."}}, "run_times": {"this_property": ["The learned potential PET-OMat, first guess at the structure, which DFT may not use (20 atoms): 10 s on 4 vCPUs (AMD EPYC).", "The learned potential PET-OMat, screening and relaxations of candidate slabs, 4 runs: from 99 s (at most 96 atoms, 1 face) to 5.9 min (at most 200 atoms, 4 faces) on 16 vCPUs, summing to 14 min.", "r²SCAN+U single point, 11 runs (spin-polarised): from 24 s (20 atoms, 100 k-points) to 30 min (60 atoms, 100 k-points, cell with vacuum) on 16 vCPUs, summing to 77 min.", "r²SCAN+U relaxation in a fixed cell, 6 runs (spin-polarised): from 42 s (20 atoms, 120 k-points, 6 steps) to 21 min (60 atoms, 12 k-points, cell with vacuum, 15 steps) on 16 vCPUs, summing to 44 min.", "r²SCAN+U single point with band energies, 3 runs (spin-polarised): from 5 s (20 atoms, 32 k-points, bands at 1 k-point) to 3.9 min (100 atoms, 15 k-points, bands at 22 k-points, cell with vacuum) on 16 vCPUs (AMD EPYC), summing to 4.1 min.", "r²SCAN+U relaxation in a fixed cell, with its SCF unconverged (80 atoms, 12 k-points, spin-polarised, cell with vacuum): 35 min on 16 vCPUs (Intel Xeon).", "r²SCAN+U relaxation in a fixed cell, unfinished (80 atoms, 12 k-points, spin-polarised, cell with vacuum): 5.0 h on 32 vCPUs (Intel Xeon).", "r²SCAN+U single point, with its SCF unconverged, 2 runs (100 atoms, 15 k-points, spin-polarised, cell with vacuum): 49 to 61 min each on 16 vCPUs (AMD EPYC).", "r²SCAN+U single point, out of memory (100 atoms, 15 k-points, spin-polarised, cell with vacuum): 6 s on 32 vCPUs (Intel Xeon).", "HSE06 single point with band energies (20 atoms, 32 k-points, bands at 2 k-points, spin-polarised): 2.3 min on 16 vCPUs (AMD EPYC).", "PBEsol+U single point, 2 runs (20 atoms, 12 k-points, spin-polarised): 11 to 12 s each on 4 vCPUs (AMD EPYC).", "PBEsol+U search for the lowest filling of the orbitals (20 atoms, 12 k-points, spin-polarised, light settings): 42 s on 4 vCPUs (AMD EPYC).", "HSE06 single point with band energies (20 atoms, 32 k-points, bands at 2 k-points, spin-polarised): 3.7 min on 16 vCPUs (AMD EPYC).", "Together these used 238 vCPU-hours.", "These runs were for 5 cuts of its faces together."]}}